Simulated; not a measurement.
{"formula": "Ti4Se5S", "space_group": "C2/m", "property": "electric field gradients and quadrupole couplings", "method": {"name": "r²SCAN", "program": "dft", "known_error": "In our tests on 74 crystals, 83 quadrupole couplings of various elements lay typically 10% from the measured ones, and within 25% four times in five, though small ones can be far off."}, "notes": ["The gradients are for atoms at rest. Vzz is the tensor's principal value of largest size. A coupling is the size of eQVzz/h, for the isotope's tabulated quadrupole moment Q (Stone, IAEA, INDC(NDS)-0833, 2021). A site's number counts its element's sites in the structure's order."], "caution": "Some of these results are doubtful; see the notes after them.", "structure": {"cell": {"a": 15.746, "b": 3.55, "c": 7.215, "beta": 102.02}, "sites": [["Ti", "4i", 0.1538, 0, 0.5762], ["Ti", "4i", 0.5001, 0, 0.7291], ["Se", "2a", 0, 0, 0], ["Se", "4i", 0.3292, 0, 0.6724], ["Se", "4i", 0.3362, 0, 0.1695], ["S", "2c", 0, 0, 0.5]], "relaxed_in": "r²SCAN", "starting_structure": "a calculated one from the Alexandria database"}, "values": {"sites": {"Ti1": {"Vzz_1e21_V_per_m2": 2.72, "asymmetry": 0.55, "Vzz_axis": "towards a neighbouring S", "isotope": "49Ti", "quadrupole_coupling_size_MHz": 16.2, "highest_NQR_line_MHz": 3.37}, "Ti2": {"Vzz_1e21_V_per_m2": -2.44, "asymmetry": 0.24, "Vzz_axis": "towards a neighbouring Se", "isotope": "49Ti", "quadrupole_coupling_size_MHz": 14.6, "highest_NQR_line_MHz": 3.1}, "Se1": {"Vzz_1e21_V_per_m2": -16.0, "asymmetry": 0.17}, "Se2": {"Vzz_1e21_V_per_m2": 6.15, "asymmetry": 0.49}, "Se3": {"Vzz_1e21_V_per_m2": -3.03, "asymmetry": 0.73}, "S": {"Vzz_1e21_V_per_m2": -1.02, "asymmetry": 0.25, "isotope": "33S", "quadrupole_coupling_size_MHz": 1.7, "highest_NQR_line_MHz": 0.861}}}, "ground_state": {"method": "r²SCAN", "program": "dft", "energy_above_hull_meV_per_atom": 95, "magnetic_order": "none"}, "notes_on_the_results": {"notes": ["At Se1, Se2, Se3 and S, a coarser mesh of k-points may change the gradient by up to a quarter, or by 0.04 × 10²¹ V/m² where it is small."]}, "run_times": {"this_property": ["r²SCAN single point with electric field gradients, 2 runs (10 atoms): 18 s (972 k-points) and 35 s (2,304 k-points) on 16 vCPUs (AMD EPYC)."]}}